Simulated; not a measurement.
{"property": "capture of carriers at a defect's level", "host": "SiGe, ordered as zinc blende (the real alloy is random)", "formula": "SiGe", "space_group": "F-43m", "defect": "Cu on a site of Si", "symbol": "Cu_Si", "level": "(0/-1)", "series": ["Capture at the levels of Cu_Si in SiGe, ordered as zinc blende (the real alloy is random)", "Capture at the (0/-1) level of Cu_Si in SiGe, ordered as zinc blende (the real alloy is random), alone and with a neighbouring defect", "Capture at the (0/-1) level of defects on a site of Si in SiGe, ordered as zinc blende (the real alloy is random)", "Capture at the (0/-1) level of Cu on a group-IV site, in several hosts"], "method": "Every value is calculated by DFT, and not measured, in our plane-wave PAW DFT code. Each is under its method's name: the screened hybrid HSE06; DD-r²SCAN, which is r²SCAN with a share of 1/ε∞ = 0.081 of unscreened exact exchange; the middle-range hybrid HISS; or plain r²SCAN, whose gap is too narrow. The cell has 216 sites, on r²SCAN's lattice, with a shifted 2×2×2 k-mesh and smooth cutoffs centred on 360 eV (HSE06 and HISS) and 450 eV (DD-r²SCAN and r²SCAN). The defect's runs and the band edges take large frozen cores for Ge. Each charge's start came from a search of many sites, shapes and spins in r²SCAN and HSE06. HSE06 relaxed those starts. To find two states that a downhill path joins, one charge's structure is then given the other charge and relaxed. Each method relaxed both states at those spins, and followed each along the line through the minima, with closed shells kept unpolarised. Lower electronic states were searched for at both minima's structures, and not at the other points. The points take a looser SCF tolerance than the default, which moved a test's energy by under 0.2 meV. Where the carrier leaves its orbital on the defect, the difference of the two curves is extended as a straight line. Levels have Kumagai and Oba's correction (Phys. Rev. B 89, 195205), and count from that method's own band edges. Cross-sections follow Alkauskas, Yan and Van de Walle (Phys. Rev. B 90, 075202), on each method's anharmonic curves. All take HSE06's electron–phonon coupling with the bands within 26 meV of the edge, uncorrected for the cell's charge, and a point charge's Sommerfeld factor at HSE06's harmonic mean mass. That analysis is by our own code. There is no spin–orbit coupling, dispersion term, vibrational entropy or narrowing of the gap by vibrations.", "lab_check": {"result": "This kind missed most of the marks that were set before it was compared with measurements. Only its levels passed. The figures are HSE06's, mostly for Si, Ge and GaN, and no gate oxide or silicon nitride was checked.", "levels": "Passed in HSE06 and DD-r²SCAN, and missed in the other two. 55 of 57 were found, and missed by 0.13 eV on average (10% of the gap), and by up to 0.67. DD-r²SCAN's missed by 0.13, HISS's by 0.18 and r²SCAN's by 0.28. Differences within a host missed by 0.14 eV, which is 90% of their mean size, though those over 0.2 eV had the right sign in 93% of pairs. The only three in oxides (Ga₂O₃ and ZnO) were all about 0.4 eV too shallow (34 to 71% of their depth). HSE06's gaps of GaN and AlN are 8% too narrow, and the other hybrids' 5 to 16% too wide. Oxides' gaps may be further off.", "relaxation_energies": "Missed. 20 were too large by 0.17 eV on average (53% of the measured mean), as an offset and not a factor, and the other hybrids' were larger still. In GaN about 0.07 eV of that comes from how the measured ones are defined. Changes within a host were good to 28%, and those over 0.1 eV had the right sign in 96% of pairs. Ten phonon energies were 37% too low, largely as they leave out the ions beyond the cell.", "light": "Missed. All 16 energies were too low, by 0.45 eV on average (17%; DD-r²SCAN's missed by 12% and HISS's by 11%) and by up to 1.3 in ZnO, though changes over 0.2 eV within a host all had the right sign. Ten widths in GaN were within 11% on average, but their order was unreliable.", "cross_sections": "Missed badly. 30 of 44 got a value. The 16 that release under three times their relaxation energy were off by a median factor of 10, and by up to 10⁵. The other 14 were off by a median factor of about 6,000, and by up to 10¹⁰ or more, nearly all too low, as were all 7 at attractive centres.", "barriers": "Missed. The cross-sections' own had a value for only 11, which missed by 0.02 eV on average, or as much as their size. Of the 16 classical barriers on the curves, 8 were under 0.1 eV, and the rest were 0.12 to 2.3 eV. So a high barrier or a small cross-section here doesn't show that the real capture is slow."}, "known_error": "A random sample, of 69 levels of 25 defects, was repeated in HSE06 in a cell about twice as large, at one k-point. In gaps over 2 eV the levels moved by 0.3% of the gap on average, the relaxation energies by 1.5% of their mean and the barriers by 5% of theirs. In narrower gaps those were 1.3%, 7% and 27%, the last mostly in a few cases. Cross-sections typically moved under twofold, but at worst by over 10⁵ (in Ge). By the later, fuller set of those repeats, about one in nine distances between the minima, and one in seven Huang–Rhys factors, moved by 10% or more. Searching 26 crossings in all coordinates changed their barriers by about 20% of their mean, and lowered 5 by over 0.1 eV. In a small cell, VASP's HSE06 repeated 172 sums of the two relaxation energies to 0.3% of their mean in the wider gaps, and to 0.5% in the narrower. In one more it ended in another electronic state, and was 55% higher. A barrier that rests on an extended curve is rough. Searching 47 defects again, with three times the random moves, found a state that was over 0.1 eV lower at 5 of their 154 stable charges (3%), all in oxides.", "definitions": "Q is the mass-weighted distance along the straight line from the higher charge's minimum (x = 0) to the lower's (x = 1). A charge's relaxation energy is its energy at the other's structure above its own minimum. Its phonon energy is from the cell's curvature along Q about that minimum, and its Huang–Rhys factor counts the phonons in its relaxation. A barrier on the curves is the least classical energy at which the two states meet, with the carrier at its band's edge. Tunnelling or a crossing off the line can make a real activation energy far lower, and a repulsive centre's field adds to it. Marcus's is (released − λ)²/4λ, for the mean relaxation energy λ, where the two are within twofold. A capture is inverted if it releases more than the final charge's relaxation energy. Light's energies are vertical ones, between the level and that band's edge. They're given where they lie in the gap and both charges keep the carrier on the defect, and don't show that it glows. A width is at half height, for a Gaussian. It takes one vibration along the line for all those in the cell, and so is narrower than they would give wherever soft and stiff ones both take part. A cross-section is for direct capture by many phonons alone, into one final structure, and is the coefficient over √(3kT/m), with the density-of-states mass. It leaves out capture through excited or hydrogen-like states, other vibrations, Auger capture and light, so a real one can be far larger. The carrier is taken to be in its band, though many oxides trap holes by themselves. A host's atom between the sites, with an empty site beside it, has sometimes just swung aside by about 1 Å, with its bonds whole. A small v is a vacancy.", "notes_with_values_in_HSE06_unless_they_name_another_method": ["Some of these results are doubtful; see the notes after them."], "band_gap_eV": {"HSE06": 1.09, "DD-r²SCAN": 1.1, "HISS": 1.35, "r²SCAN": 0.77}, "level_above_valence_band_eV": {"HSE06": 0.29, "DD-r²SCAN": 0.3, "HISS": 0.42, "r²SCAN": 0.22}, "distance_between_the_minima_u½Å": {"HSE06": 3.81, "DD-r²SCAN": 3.54, "HISS": 3.71, "r²SCAN": 4.21}, "longest_move_of_an_atom_Å": {"HSE06": 0.17, "DD-r²SCAN": 0.15, "HISS": 0.17, "r²SCAN": 0.18}, "states": [{"charge": 0, "net_spin_μB": 1, "structure_in_HSE06": "One Cu lies on a 4-fold site of Si, with 4 Ge at 2.36 to 2.39 Å.", "relaxation_is_a_rough_one_from_an_extended_curve_in": "HSE06 and DD-r²SCAN", "relaxation_energy_eV": {"HSE06": 0.09, "DD-r²SCAN": 0.06, "HISS": 0.14, "r²SCAN": 0.03}, "phonon_energy_meV": {"HSE06": 9, "DD-r²SCAN": 9, "HISS": 11, "r²SCAN": 9}, "Huang_Rhys_factor": {"HSE06": 9.4, "DD-r²SCAN": 6.8, "HISS": 12.0, "r²SCAN": 3.7}}, {"charge": -1, "net_spin_μB": 0, "structure_in_HSE06": "One Cu lies on a 4-fold site of Si, with 4 Ge at 2.35 Å.", "relaxation_energy_eV": {"HSE06": 0.22, "DD-r²SCAN": 0.21, "HISS": 0.23, "r²SCAN": 0.04}, "phonon_energy_meV": {"HSE06": 12, "DD-r²SCAN": 13, "HISS": 13, "r²SCAN": 12}, "Huang_Rhys_factor": {"HSE06": 17.0, "DD-r²SCAN": 16.0, "HISS": 17.0, "r²SCAN": 3.2}}], "electron_capture": {"reaction": "Cu_Si(0) + e⁻ → Cu_Si(-1)", "centre": "neutral", "energy_released_eV": {"HSE06": 0.8, "DD-r²SCAN": 0.8, "HISS": 0.93, "r²SCAN": 0.55}, "barrier_rests_on_an_extended_curve_in": "DD-r²SCAN", "barrier_on_the_curves_eV": {"HSE06": "not found, as the level stops moving", "DD-r²SCAN": 0.8, "HISS": "not found, as the level stops moving", "r²SCAN": "not found, as the level stops moving"}, "Marcus's_barrier_eV": {"HISS": 0.77, "r²SCAN": 1.9}, "emitted_light_eV": {"HSE06": 0.58, "DD-r²SCAN": 0.59, "HISS": 0.7, "r²SCAN": 0.51}, "its_width_at_0_K_eV": {"DD-r²SCAN": 0.1}, "absorbed_light_that_frees_the_carrier_eV": {"HISS": 1.07, "r²SCAN": 0.58}, "doubts_on_the_cross_section": "The coupling was taken at a minimum beyond the stretch over which the curves follow one orbital, so it may be another orbital's.", "direct_multiphonon_cross_section_at_300_K_cm²": {"DD-r²SCAN": "under 1e-24"}, "in_HSE06": {"coupling_eV_per_u½Å": 0.0051, "coupling_taken_at": "Cu_Si(0)", "Sommerfeld_factor_at_300_K": 1.0}}, "hole_capture": {"reaction": "Cu_Si(-1) + h⁺ → Cu_Si(0)", "centre": "attractive", "energy_released_eV": {"HSE06": 0.29, "DD-r²SCAN": 0.3, "HISS": 0.42, "r²SCAN": 0.22}, "barrier_rests_on_an_extended_curve_in": "HSE06, DD-r²SCAN, HISS and r²SCAN", "barrier_on_the_curves_eV": {"HSE06": 0.18, "DD-r²SCAN": "0.2 to 0.3, by where the extension begins", "HISS": 0.3, "r²SCAN": 0.59}, "Marcus's_barrier_eV": {"HISS": 0.08, "r²SCAN": 0.25}, "emitted_light_eV": {"HISS": 0.29, "r²SCAN": 0.19}, "its_width_at_0_K_eV": {"HISS": 0.07, "r²SCAN": 0.03}, "absorbed_light_that_frees_the_carrier_eV": {"HSE06": 0.51, "DD-r²SCAN": 0.5, "HISS": 0.65, "r²SCAN": 0.26}, "doubts_on_the_cross_section": "In HSE06 the capture releases over three times its relaxation energy, where one vibration gives far too little, and other routes usually take over. The coupling was taken at a minimum beyond the stretch over which the curves follow one orbital, so it may be another orbital's. An attractive centre often captures much faster through its hydrogen-like states.", "direct_multiphonon_cross_section_at_300_K_cm²": {"HSE06": 1.9e-15, "HISS": 4e-17, "r²SCAN": 8.6e-19}, "its_range_among_the_hybrids_in_decades": 1.7, "in_HSE06": {"coupling_eV_per_u½Å": 0.014, "coupling_taken_at": "Cu_Si(0)", "Sommerfeld_factor_at_300_K": 5.4, "coefficient_at_300_K_cm³_per_s": 3.2e-08, "cross_section_cm²": {"150 K": 1.2e-16, "450 K": 6.2e-15}, "its_activation_energy_near_300_K_eV": 0.09}}, "agreement_between_methods": {"the_level_lies": {"in the gap's lower half": "HSE06, DD-r²SCAN, HISS and r²SCAN"}, "the_electron's_capture_is": {"inverted": "HSE06, DD-r²SCAN, HISS and r²SCAN"}, "the_hole's_capture_is": {"inverted": "HSE06, DD-r²SCAN, HISS and r²SCAN"}, "range_of_λ_among_the_hybrids_as_percent_of_its_mean": 29}, "atoms_in_HSE06": {"orbital_that_takes_the_carrier": "By Löwdin's projections at x = 0.5 and one k-point, which can make like atoms differ, it has 20% on Ge1 (mostly p), 10% on Ge2 (mostly p), 8% on Ge4 (mostly p) and 7% on Cu1 (mostly d), and 14% on the half of the atoms that is furthest from the defect.", "bonds_and_near_distances_that_change_most_Å_from_0_to_-1": ["Ge4–Cu1 2.393 → 2.347", "Ge3–Cu1 2.393 → 2.347", "Si4–Ge3 2.379 → 2.421", "Si3–Ge4 2.379 → 2.421", "Si2–Ge4 2.458 → 2.421", "Si1–Ge3 2.458 → 2.421"], "columns": "atom | place at x = 0, in Å from the defect's middle | move to x = 1, in Å | moments at x = 0 and 1, in μB", "nearest_atoms": ["Cu1 | 0.00 0.00 0.00 | 0.00 0.00 -0.04 | 0.16 0.00", "Ge1 | 1.35 -1.34 1.40 | -0.13 -0.07 -0.02 | 0.15 0.00", "Ge2 | -1.35 1.34 1.40 | 0.13 0.07 -0.02 | 0.15 0.00", "Ge3 | -1.30 -1.29 -1.54 | 0.08 -0.12 0.08 | 0.01 0.00", "Ge4 | 1.30 1.29 -1.53 | -0.08 0.12 0.08 | 0.01 0.00", "Si1 | -2.68 -2.68 -0.04 | -0.02 -0.07 -0.03 | 0.00 0.00", "Si2 | 2.68 2.68 -0.04 | 0.02 0.07 -0.03 | 0.00 0.00", "Si3 | 2.78 -0.02 -2.85 | -0.09 0.05 0.07 | 0.01 0.00", "Si4 | -2.78 0.02 -2.85 | 0.09 -0.05 0.07 | 0.01 0.00"]}, "curves_in_HSE06": {"columns": "x | Q in u½Å | the cell's energy in eV above its own minimum, of Cu_Si(0) | of Cu_Si(-1). Brackets mark a point that the curve leaves out, as one charge's electrons are changing their state there or before it, and a dash one that wasn't obtained.", "points": ["-2.94 | -11.19 | 2.568 | –", "-2.22 | -8.44 | 1.421 | –", "-1.55 | -5.91 | 0.654 | (0.683)", "0.00 | 0.00 | 0.000 | (0.216)", "0.25 | 0.95 | 0.004 | 0.135", "0.50 | 1.90 | 0.014 | 0.063", "0.75 | 2.85 | 0.038 | 0.016", "1.00 | 3.81 | (0.077) | 0.000", "1.73 | 6.59 | (0.245) | 0.152", "2.45 | 9.32 | (0.687) | 0.606", "3.19 | 12.15 | – | 1.400", "3.98 | 15.14 | – | 2.597"]}, "host_crystal": {"primitive_cell_Å": ["2.7734 -2.7734 0.0000", "-2.7734 0.0000 -2.7734", "2.7734 2.7734 0.0000"], "supercell_matrix": [[3, 6, 3], [3, 0, 3], [3, 0, -3]], "nearest_image_Å": 16.6, "means_over_directions_in_HSE06": {"optical_permittivity": 12.37, "static_permittivity": 12.4}, "masses_of_one_band_and_valley_in_HSE06": {"electron": {"density_of_states": 0.33, "harmonic_mean": 0.26}, "hole": {"density_of_states": 0.46, "harmonic_mean": 0.16}}}, "notes_on_the_results": {"notes_with_values_in_HSE06_unless_they_name_another_method": ["The search's lowest Cu_Si(0) in HSE06 had three unpaired electrons. A distorted one with a single unpaired electron was chosen by hand instead, as the likelier real state.", "In the search for starts Cu_Si(-1) had another spin within 0.1 eV, so its spin is undecided.", "At the other charge's structure Cu_Si(-1) has a lower electronic state than the one whose values are given: by 0.12 eV in HSE06 (net spin 2 μB), 0.15 eV in DD-r²SCAN (net spin 2 μB) and 0.16 eV in HISS (net spin 2 μB).", "In HSE06, HISS and r²SCAN the level stops moving along the line before it reaches the conduction band. An excited state, which an extended curve may follow, or other motions could still take it there, so this doesn't show that electrons are captured slowly.", "In HSE06 and HISS the curves leave out one or more points at or between the minima, from where the energy or slope breaks from their trend, so barriers beyond that are less sure.", "In r²SCAN the carrier changes its orbital on the defect between the minima. The curves keep to one orbital, so barriers beyond that change are less sure."]}, "run_times": ["HSE06 relaxation and search for lower electronic states in our DFT code, 3 runs (216 atoms): 41 to 58 s each on one H100.", "HSE06 in our DFT code: both charges' relaxations, the points of both curves, and the searches for lower electronic states (216 atoms): 461 s on one H100.", "HSE06 relaxation of the perfect supercell, and band edges in the primitive cell, in our DFT code (216 atoms): 20 s on one H200.", "HSE06 electron–phonon couplings with the band edges in our DFT code (216 atoms): 451 s on one H100.", "DD-r²SCAN in our DFT code: both charges' relaxations, the points of both curves, and the searches for lower electronic states (216 atoms): 817 s on one H100.", "DD-r²SCAN relaxation of the perfect supercell, and band edges in the primitive cell, in our DFT code (216 atoms): 24 s on one H200.", "HISS in our DFT code: both charges' relaxations, the points of both curves, and the searches for lower electronic states (216 atoms): 896 s on one H100.", "HISS relaxation of the perfect supercell, and band edges in the primitive cell, in our DFT code (216 atoms): 24 s on one H200.", "r²SCAN in our DFT code: both charges' relaxations, the points of both curves, and the searches for lower electronic states (216 atoms): 4,750 s on 32 vCPUs (Intel Xeon).", "r²SCAN relaxation of the perfect supercell, and band edges in the primitive cell, in our DFT code (216 atoms): 116 s on 32 vCPUs (Intel Xeon)."]}